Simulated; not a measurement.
{"formula": "Cu2SiSeS2", "space_group": "Imm2", "property": "point defect", "of": {"defect": "N on S's site"}, "method": {"name": "DD-RSH-CAM supercell at one k-point, with the atoms held where r²SCAN left them after a search in PBEsol, and corrected for its size", "program": "VASP 6.6.1, with our DFT code for the band gap and the permittivities, and pydefect 0.10.1 for the correction", "known_error": "Four deep acceptors' levels were 0.4 to 1.2 eV deeper than measured."}, "notes": ["Charges from +1 to −1 were calculated, in a supercell of 54 atoms whose images lie 11.1 Å apart. There, at one mean-value k-point, away from Γ, VASP relaxed six defect structures with PBEsol, and then, with r²SCAN, the best at each charge that the defect held. A relaxation stops, often at its first step in the second functional, once it is predicted to gain under 4 meV more in the first or 8 meV in the second, and that gain is counted. One that runs out of steps may have up to 50 meV left. The size correction (after Kumagai and Oba) uses a static permittivity of 9.8 to 12.5 by axis.", "Only the nearest neighbours are listed, so longer bonds may be left out.", "The remaining notes are on the crystal's structure and ground state.", "r²SCAN puts Cu's and Ag's filled d levels too high, so such a compound's gap is typically 0.6 to 1.1 eV too narrow, and can close."], "caution": "Some of these results are doubtful; see the notes after them.", "values": {"host_band_gap_eV": 1.66, "stable_charges": [0, -1], "transition_levels": [{"charges": "0/-1", "above_valence_band_eV": 0.92, "below_conduction_band_eV": 0.75}]}, "structure": {"cell": {"a": 3.745, "b": 11.056, "c": 5.371}, "sites": [["Cu", "4d", 0, 0.3252, 0], ["Si", "2a", 0, 0, 0.0602], ["Se", "2b", 0, 0.5, 0.2856], ["S", "4d", 0, 0.1631, 0.2632]], "relaxed_in": "r²SCAN", "starting_structure": "a calculated one, made by putting other elements into a structure from the Materials Project or the Crystallography Open Database and relaxing it with the learned potential PET-OMat"}, "ground_state": {"method": "r²SCAN", "program": "our DFT code", "energy_above_hull_meV_per_atom": 5, "magnetic_order": "none"}, "notes_on_the_results": {"notes": ["VASP then ran DD-RSH-CAM on three of the defect's structures and on the perfect cell, with the atoms held. Those are the states that were stable in r²SCAN or might become so, and the hybrid hasn't tested any other charge. The valence-band top is the perfect cell's highest level, moved by r²SCAN's step from its k-point to the true top, and the gap of 1.7 eV is DD-RSH-CAM's by our DFT code. DD-RSH-CAM's share of exact exchange falls from 100% at short range to 12% at long range, which is the inverse of the crystal's electronic permittivity, and is half way between at 0.4 Å. In our tests DD-RSH-CAM gives Cu₂O its measured gap, but makes those of CuCl, CuBr and CuI 0.5 to 0.8 eV too wide.", "As the Fermi level rises through the gap, the defect's charge goes from 0 to −1. (0/−1) lies 0.92 eV above the valence-band top and 0.75 eV below the conduction-band bottom. No positive state was found to be stable in the gap.", "Counting from the valence-band top, the study from r²SCAN's energies, in HSE06's gap of 1.3 eV, has (0/−1) at 0.74 eV. That puts (0/−1) 0.53 eV below HSE06's conduction-band bottom. Not all of that study's levels are settled.", "At a charge of −1, it has 1 Si at 1.66 Å and 3 Cu at 1.94 to 1.99 Å, where S had 1 Si at 2.11 Å and 3 Cu at 2.27 Å. At a charge of 0, with one unpaired electron and 82% of the atoms' spin on one Cu, it has 1 Si at 1.67 Å and 3 Cu at 1.93 to 1.97 Å, where S had 1 Si at 2.11 Å and 3 Cu at 2.27 Å, and lies 0.3 Å off the site.", "At a charge of 0, DD-RSH-CAM leaves a force of 1.5 eV/Å, net of any in the perfect cell, on an atom, so that state might gain up to some tenths of an eV by relaxing.", "Another form of this crystal is 5 meV per atom lower, so this one may be unstable to a distortion that this supercell can't hold."]}, "run_times": {"this_property": ["Our DFT code, r²SCAN DFPT permittivity and Born charges with their ground state (6 atoms, 320 k-points, further k-points of its own for the field's response): 35 s on 16 vCPUs (AMD EPYC).", "Our DFT code, RPA@r²SCAN dielectric matrix at one q-point with its ground state (6 atoms, 9 k-points, 998 empty bands, 150 eV screening cutoff): 15 s on 16 vCPUs (AMD EPYC).", "Our DFT code, DD-RSH-CAM single point (6 atoms, 135 k-points): 48 s on 16 vCPUs (AMD EPYC).", "Our DFT code, DD-RSH-CAM's screened stand-in single point with band energies (6 atoms, 135 k-points, bands at 1 k-point): 62 s on 16 vCPUs (AMD EPYC).", "Our DFT code, r²SCAN single point (6 atoms, 72 k-points): 6 s on 4 vCPUs (Intel Xeon 6975P-C).", "Our DFT code, HSE06 single point with band energies (6 atoms, 135 k-points, bands at 1 k-point): 36 s on 16 vCPUs (AMD EPYC).", "Our DFT code, r²SCAN single point with band energies (6 atoms, 243 k-points, bands at 4 k-points): 10 s on 4 vCPUs (AMD EPYC).", "Our DFT code, r²SCAN DFPT Γ-point phonons, permittivity and Born charges with their ground state (6 atoms, 320 k-points, further k-points of its own for the field's response): 2.4 min on 4 vCPUs (Intel Xeon 6975P-C).", "pydefect, finite-size charge corrections, 14 runs: 2 to 3 s each on 4 vCPUs, summing to 32 s.", "Its runs, timed or not, include those on the perfect crystal, and the semilocal search for the defect's structures."]}}